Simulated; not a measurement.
{"formula": "Ag6Al", "space_group": "R-3", "property": "electric field gradients and quadrupole couplings", "method": {"name": "r²SCAN", "program": "dft", "known_error": "In our tests on 74 crystals, 83 quadrupole couplings of various elements lay typically 10% from the measured ones, and within 25% four times in five, though small ones can be far off."}, "notes": ["The gradients are for atoms at rest. Vzz is the tensor's principal value of largest size. A coupling is the size of eQVzz/h, for the isotope's tabulated quadrupole moment Q (Stone, IAEA, INDC(NDS)-0833, 2021)."], "caution": "Some of these results are doubtful; see the notes after them.", "values": {"sites": {"Ag": {"Vzz_1e21_V_per_m2": 0.88, "asymmetry": 0.51}, "Al": {"Vzz_1e21_V_per_m2": -0.11, "asymmetry": 0.0, "Vzz_axis": "along c", "isotope": "27Al", "quadrupole_coupling_size_MHz": 0.377, "highest_NQR_line_MHz": 0.113}}}, "structure": {"cell": {"a": 7.629, "c": 7.059}, "sites": [["Ag", "18f", 0.0508, 0.2384, 0.6705], ["Al", "3a", 0, 0, 0]], "relaxed_in": "r²SCAN", "starting_structure": "a calculated one from the Alexandria database"}, "ground_state": {"method": "r²SCAN", "program": "dft", "energy_above_hull_meV_per_atom": 24, "magnetic_order": "none"}, "notes_on_the_results": {"notes": ["At Al, a coarser mesh of k-points changes the gradient by 5%.", "By Löwdin's projections, Al's p orbital along the axis of Vzz holds 0.94 electrons, and the two across it 0.94 each on average. These counts move charge from anions to cations, so they compare only between sites with like neighbours, and to about 0.03 electron. In our tests an imbalance of under 0.2 electron followed the gradient poorly.", "At Ag, a coarser mesh of k-points may change the gradient by up to a quarter, or by 0.04 × 10²¹ V/m² where it is small."]}, "run_times": {"this_property": ["r²SCAN single point with electric field gradients, 2 runs (7 atoms): 11 s (2,000 k-points) and 21 s (4,394 k-points) on 16 vCPUs (AMD EPYC).", "r²SCAN single point (7 atoms, 896 k-points): 25 s on 4 vCPUs (AMD EPYC).", "Together these used 10 vCPU-minutes."]}}